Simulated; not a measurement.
{"formula": "CsCdCl3", "space_group": "Pm-3m", "property": "electronic permittivity and Born charges", "method": {"name": "HSE06 perturbation theory, with the ions held, on the structure from r²SCAN+rVV10", "program": "dft", "known_error": "In our tests of HSE06 on 19 crystals without moments, the electronic permittivity was typically 2% from the measured one, and at worst 35% too low."}, "notes": ["The indices and the reflectance, at normal incidence, hold well below the gap and above the vibrations, and the polarisability is by Clausius and Mossotti's relation.", "Tensors have x along a and y in the plane of a and b, and a Born tensor is that of the atom at its site's listed position, with a row for each direction of the field.", "The structure's stability wasn't tested in HSE06.", "The remaining notes are on the crystal's structure and ground state.", "The gap of a halide in r²SCAN+rVV10 is typically 25 to 35% too narrow, by our tests."], "values": {"electronic_permittivity": 3.13, "refractive_index": 1.77, "principal_refractive_indices": [1.769, 1.769, 1.769], "birefringence": 0.0, "reflectance_below_the_gap": 0.077, "electronic_polarisability_Å3_per_formula_unit": 14.1, "electronic_permittivity_tensor": [[3.13, 0, 0], [0, 3.13, 0], [0, 0, 3.13]], "born_charges_e": [{"site": "Cs", "mean": 1.33}, {"site": "Cd", "mean": 2.72}, {"site": "Cl", "mean": -1.35, "tensor": [[-2.2, 0, 0], [0, -0.92, 0], [0, 0, -0.92]]}]}, "measured": ["Measured on CsCdCl3 (P63/mmc): refractive index 1.737 (at 589 nm, in the basal plane, grain immersion in white light).", "Measured on CsCdCl3 (P63/mmc): refractive index 1.75 (at 589 nm, along c, grain immersion in white light)."], "structure": {"cell": {"a": 5.218}, "sites": [["Cs", "1a", 0, 0, 0], ["Cd", "1b", 0.5, 0.5, 0.5], ["Cl", "3c", 0, 0.5, 0.5]], "relaxed_in": "r²SCAN+rVV10", "starting_structure": "a calculated one from the Materials Project"}, "ground_state": {"method": "r²SCAN+rVV10", "program": "dft", "energy_above_hull_meV_per_atom": 0, "magnetic_order": "none"}, "run_times": {"this_property": ["HSE06 single point (5 atoms, 3×3×3 k-mesh): 5 s on 16 vCPUs (AMD EPYC).", "HSE06 DFPT permittivity and Born charges with their ground state (5 atoms, 3×3×3 k-mesh, further k-points of its own for the field's response): 13 s on 16 vCPUs (AMD EPYC).", "Together these used 4.8 vCPU-minutes."]}}